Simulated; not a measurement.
{"formula": "Cu2PaF8", "space_group": "Fmm2", "property": "orbital make-up of the electronic states", "method": {"name": "r²SCAN+U (U = 3 eV on Cu), with Löwdin's projections of the states", "program": "our DFT code", "known_error": "In our tests on eleven compounds of Cr to Ni, VASP's U, which acts on other orbitals than our DFT code's, gave the d states 1 to 9 points more of the valence edge, in one made the lowest empty state another band's, and moved the d states' centre up by up to 0.4 eV and the anion's p down by up to 0.6 in the five where those were compared, while another choice of orbitals often changes a share by 10 to 60% of itself."}, "notes": ["Our DFT code projects the states on free atoms' orbitals, made orthogonal by Löwdin's method, and our own script averages over energy, so counts and shares are approximate.", "A shell's centre is the mean energy of the middle 80% of its filled states, over all its element's atoms, and its marks are the means around their 10% and 90% points. Its count includes its share of the bonds, so a formally empty shell has one too.", "What a shell has below the lowest energy that is counted, as in the 2s bands of N, O and F, is left out, so its count can be short.", "Energies are from the valence-band top, and states are counted down to −12 eV. A shell may have gaps between its marks, so its centre is a mean and needn't be a level. Weight in a distant band can pull a mark far out, and the centre too.", "The U lowers the filled states of the shell that it acts on and raises the empty ones, so these figures depend on its size.", "In reality the 5f states of Pa are much changed by spin–orbit coupling and by correlation, which are left out, so their figures are only a rough guide.", "The shares of the highest filled and the lowest empty state are means over any states that are degenerate with them. Those within 0.3 eV can differ, since a flatter band nearby can outweigh that state.", "The rest of the states lies in shells that aren't named, such as most elements' outer s, or in no orbital, as between the atoms. Most metals' empty p shells aren't projected on, so their neighbours' counts and shares take in part of that weight.", "The d shell of Pa is wide enough to take in part of the neighbours' states, so its weight in the filled states can be too high.", "The remaining notes are on the crystal's structure and ground state.", "Few compounds of Pa have been made, so a missing competing phase is likelier than usual.", "In our tests on five chlorides and bromides, the gap in r²SCAN with a U was up to 1.5 eV too narrow. We have tested no fluoride, whose gap may be several eV too narrow.", "r²SCAN+U can choose the wrong magnetic order, or give one to a crystal that really has none.", "With a U, an order of the d orbitals can distort a crystal far more than it really does."], "caution": "The crystal's structure or ground state is in some doubt; see the notes after the results.", "structure": {"cell": {"a": 6.919, "b": 7.538, "c": 10.898}, "sites": [["Cu", "4a", 0, 0, 0], ["Cu", "4a", 0, 0, 0.3578], ["Pa", "4a", 0, 0, 0.6722], ["F", "8c", 0, 0.1803, 0.8285], ["F", "8c", 0, 0.2425, 0.092], ["F", "8d", 0.1965, 0, 0.4886], ["F", "8d", 0.1984, 0, 0.2278]], "relaxed_in": "r²SCAN+U (U = 3 eV on Cu)", "starting_structure": "a calculated one from the Open Quantum Materials Database"}, "values": {"filled_shells": {"Cu 3d": {"electrons_per_atom": 9.5, "centre_eV": -2.83, "lower_mark_eV": -5.8, "upper_mark_eV": -1.2}, "Pa 6d": {"electrons_per_atom": 1.3, "centre_eV": -6.86, "lower_mark_eV": -7.8, "upper_mark_eV": -5.2}, "Pa 5f": {"electrons_per_atom": 1.3, "centre_eV": -5.63, "lower_mark_eV": -7.0, "upper_mark_eV": -2.7}, "F 2p": {"electrons_per_atom": 5.5, "centre_eV": -5.69, "lower_mark_eV": -7.3, "upper_mark_eV": -4.2}}, "shares_within_0.3_eV_of_the_valence_band_top_percent": {"Cu 3d": 87, "F 2p": 6, "Pa 5f": 4, "the rest": 3}, "shares_within_0.3_eV_of_the_conduction_band_bottom_percent": {"Cu 3d": 76, "F 2p": 13, "Pa 5f": 9, "the rest": 3}, "shares_of_the_highest_filled_state_percent": {"Cu 3d": 87, "F 2p": 8, "Pa 5f": 3, "the rest": 2}, "shares_of_the_lowest_empty_state_percent": {"Cu 3d": 74, "Pa 5f": 13, "F 2p": 10, "the rest": 3}, "other_spins_edge_below_the_valence_band_top_eV": 1.32, "other_spins_edge_above_the_conduction_band_bottom_eV": 0.78, "top_and_bottom_have_opposite_spins": false}, "ground_state": {"method": "r²SCAN+U", "program": "our DFT code", "energy_above_hull_meV_per_atom": 32, "magnetic_order": "ferromagnetic", "kind_of_order_is_decided_in_this_method": false}, "notes_on_the_results": {"notes": ["The remaining notes are on the crystal's structure and ground state.", "The crystal's relaxation began in space group I-4 with 11 atoms in the primitive cell, and didn't keep that symmetry.", "The lowest calculated mixture of competing phases rests on the fitted energy of Cu, with which that metal's compounds are usually off by 0.1 eV for each of its atoms, and seldom by over 0.3. Alloys and other metal-rich compounds of Cu are left out in r²SCAN+U, and one of them might lower the mixture.", "The magnetic order is undecided, since the lowest states are too close to rank with confidence.", "The electrons with a U may settle in several states, and this is the lowest that a search found in this cell."]}, "run_times": {"this_property": ["Our DFT code, r²SCAN+U single point with density of states (22 atoms, 180 k-points, 800-point k-mesh for the density of states, spin-polarised): 7.5 min on 16 vCPUs (Intel Xeon)."]}}